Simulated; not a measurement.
{"formula": "AlN", "space_group": "F-43m", "property": "surface energy and band edges", "of": {"face": "(3 3 1)", "terminations": ["N, with Al at 0.25 Å beneath it as cut", "Al, with N at 0.25 Å beneath it as cut"]}, "method": {"name": "r²SCAN on a slab", "program": "dft"}, "notes": ["The cut breaks 14.4 Al–N (1.89 Å) bonds per nm², for the two new faces together.", "The slab's two sides differ, so its energy and stress are their means, and any pair of numbers is in the order of the terminations.", "The slab is bare and stoichiometric. A learned potential (PET-OMat) chose its cut.", "The remaining notes are on the crystal's structure and ground state.", "The gap in r²SCAN is typically 20 to 30% too narrow, by our tests."], "caution": "Some of these results are doubtful; see the notes after them.", "structure": {"cell": {"a": 4.37}, "sites": [["Al", "4a", 0, 0, 0], ["N", "4c", 0.25, 0.25, 0.25]], "relaxed_in": "r²SCAN", "starting_structure": "a calculated one from the Materials Cloud three-dimensional crystals database, as copied in the data set Massive Atomic Diversity", "slab": {"atoms": 40, "thickness_A": 20.1, "surface_cell": {"a": 3.09, "b": 6.91, "gamma": 77.1}}}, "values": {"mean_surface_energy_J_per_m2": null, "ionisation_energy_eV": null, "electron_affinity_eV": null}, "ground_state": {"method": "r²SCAN", "program": "dft", "energy_above_hull_meV_per_atom": 24, "magnetic_order": "none"}, "notes_on_the_results": {"notes": ["As cut, the slab has an electric field inside, from a polar cut or from charge that passes between its sides, and it wasn't relaxed. Another termination of this face needn't have one. Such a field tilts a slab's levels, and makes its energy depend on its thickness. So its figures are unreliable, and none is given as a value.", "The remaining notes are on the crystal's structure and ground state.", "The crystal lies 24 meV per atom above another structure of this formula, a measured one (COD 9008860) in space group P6_3mc."], "on_the_method": {"known_error": "None applies, since it gives no value."}}, "run_times": {"this_property": ["The learned potential PET-OMat, first guess at the structure, which DFT may not use (2 atoms): 9 s on 4 vCPUs (Intel Xeon).", "The learned potential PET-OMat, screening and relaxations of candidate slabs, 3 runs (at most 128 atoms): from 29 s (1 face) to 94 s (7 faces) on 16 vCPUs (AMD EPYC), summing to 3.2 min.", "r²SCAN relaxation in a fixed cell (20 atoms, 24 k-points, cell with vacuum, 4 steps): 14 s on 4 vCPUs (AMD EPYC 9R14).", "r²SCAN relaxation in a fixed cell (28 atoms, 24 k-points, cell with vacuum, 4 steps): 10 s on 16 vCPUs (AMD EPYC).", "r²SCAN single point, 10 runs: from 5 s (2 atoms, 490 k-points) to 54 s (2 atoms, 9,360 k-points) on 4 vCPUs, summing to 2.7 min.", "r²SCAN single point, 2 runs (40 atoms, cell with vacuum): 20 s (21 k-points) and 72 s (144 k-points) on 16 vCPUs (AMD EPYC).", "r²SCAN single point with band energies (28 atoms, 35 k-points, bands at 44 k-points, cell with vacuum): 13 s on 16 vCPUs (AMD EPYC).", "r²SCAN single point with band energies, 2 runs (2 atoms, bands at 1 k-point): 4 s (6×6×6 k-mesh) and 4 s (7×7×7 k-mesh) on 4 vCPUs (AMD EPYC).", "HSE06 single point with band energies (2 atoms, 6×6×6 k-mesh, bands at 1 k-point): 5 s on 16 vCPUs (Intel Xeon).", "HSE06 single point (20 atoms, 12 k-points, cell with vacuum): 28 s on 16 vCPUs (AMD EPYC).", "Together these used 1.7 vCPU-hours.", "These runs were for 3 cuts of its faces together."]}}